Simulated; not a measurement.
{"formula": "Sc8CoSn2", "space_group": "Immm", "property": "magnetic ground state among collinear orders", "method": {"name": "r²SCAN", "program": "dft", "known_error": "On metals of V to Ni other than oxides and halides in our tests, it told rightly whether a magnet has a net moment or is an antiferromagnet in 82 of 96, made strong magnets' net moments 14% too large on average, and gave moments to 13 of 22 that have no magnetic order. Its competing phases and elements may have used any of our builds. Put on one zero, their energies agreed within 0.13 meV per atom in nine of ten, but about one magnetic run in fifty ended in another state."}, "notes": ["The moments are spins alone, and a site's is that within a sphere whose radius is about 0.4 of its atom's shortest bond.", "A label such as Sc1 counts that element's sites, in the structure's order.", "The values with spin–orbit coupling rest on a further run, with no atom moved and the spins started along c. All the others leave it out.", "The polarisation is averaged over about 0.1 eV.", "Moments that are too large can reverse the polarisation's sign, as they do in iron.", "r²SCAN puts the magnetic metals Cr, Fe and Co too low in energy beside many of their compounds, so one that has been made can seem unstable, most of all where that element is among its competing phases.", "In our tests r²SCAN made most magnetic metals' net moments too large, a few by over half. A weak moment can be several times too large, and even a large one may not be real."], "caution": "Some of these results are doubtful; see the notes after them.", "structure": {"cell": {"a": 5.065, "b": 6.464, "c": 14.774}, "sites": [["Sc", "4g", 0, 0.2428, 0], ["Sc", "4i", 0, 0, 0.1899], ["Sc", "8l", 0, 0.2414, 0.3745], ["Co", "2b", 0, 0.5, 0.5], ["Sn", "4j", 0.5, 0, 0.3148]], "relaxed_in": "r²SCAN", "starting_structure": "a calculated one from the Alexandria database"}, "values": {"magnetic_order": "ferrimagnetic", "kind_of_order_is_decided_in_this_method": true, "net_moment_μB_per_formula_unit": 3.85, "magnetisation_T": 0.19, "site_moments_μB": {"Sc1": 0.32, "Sc2": 0.51, "Sc3": 0.3, "Co": -1.06, "Sn": -0.08}, "spin_polarisation_at_fermi_level_percent": 3, "with_spin_orbit": {"sizes_of_spin_moments_μB": {"Sc": {"from": 0.29, "to": 0.48}, "Co": 1.08}, "net_spin_moment_μB_per_formula_unit": 3.6}, "without_it_on_the_same_k_points": {"sizes_of_spin_moments_μB": {"Sc": {"from": 0.29, "to": 0.48}, "Co": 1.08}, "net_spin_moment_μB_per_formula_unit": 3.59}, "list_of_orders": [{"order": "the ground state's order (spins opposed in all of the Co–Sc1 pairs at 2.98 Å, all of the Co–Sc2 pairs at 3.79 Å and all at 5.58 Å)", "energy_meV_per_magnetic_atom": -22}, {"order": "parallel spins (0.7 μB on Co)", "energy_meV_per_magnetic_atom": 0}, {"order": "spins opposed in all of the Co–Sc2 pairs at 3.79 Å and half at 5.58 Å (0.3 μB on only half of the Sc)", "energy_meV_per_magnetic_atom": 24}]}, "ground_state": {"method": "r²SCAN", "program": "dft", "energy_above_hull_meV_per_atom": 64}, "notes_on_the_results": {"notes": ["By their coarse meshes of k-points, the list's energies can be several meV off.", "This is the lowest state found from 24 collinear starts. The list's distances and energies, per Co, are from rougher runs with fewer k-points, on the structure relaxed from parallel spins. With the two compared states relaxed and with the full k-points, this state lies 31 meV per Co below parallel spins. The list leaves out further states, from +27 up."]}}